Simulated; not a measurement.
{"material": "YB₂ on Si(111)", "family": "metallic compounds on silicon and germanium", "design": {"semiconductor": "Si", "face": "(111)", "contact": "YB2"}, "name": "YB₂ on Si(111)", "semiconductor": "Si", "semiconductor_face": "(111)", "contact": "YB2", "contact_structure": "relaxed from COD 1510853", "contact_space_group": "P6/mmm", "spin": "none, so any magnetic order is left out", "terminating_element": null, "segregated_element": null, "method": "Periodic cells of alternating semiconductor and contact, each with two interfaces and its own orientation of the contact, which takes the strain. The learned potential PET-MAD chose each cell's endings and arrangement. Our DFT code then relaxed all but the semiconductor's middle in r²SCAN (PAW, 480 eV). A barrier joins r²SCAN's Fermi level to the bulk's HSE06 band edges through the electrostatic potential in that middle, with spin–orbit coupling in the valence edge. It and the interface energy are means of the cell's two interfaces. The interface energy is against the bulk semiconductor and the strained contact, whose strain energy is the learned potential's, at the chemical potentials given, which are in the middle of any range that is left free, and against the pure element for any added atoms. That with no reservoir has each cell at the potentials that favour it least, of those that the two crystals allow. A relaxation has settled once its forces are under 0.12 eV/Å and the next step promises under 0.03 eV, or once they are under 0.35 eV/Å and two steps have gained under 0.03 eV.", "check_against_measurements": {"summary": "This method failed its comparison with measurements on such contacts. Against published barriers of 12 compound contacts on Si and Ge, half of them sputtered nitrides and most with one reading, it was 0.30 eV off (root mean square). The difference between two contacts was 0.36 eV off, which is worse than the 0.26 eV of predicting none, and had the right sign in only 7 of 18 pairs that differ by 0.2 eV or more. Three of the nitrides, including the worst miss, had an amorphous layer at the interface, which the calculation lacks, but it fails without them too. SiGe and interface energies are unchecked. So these values are this method's, and aren't known to be a real contact's.", "properties": {}}, "notes": ["every interface is clean and at 0 K; the search lets the outer 3 to 4 Å of each crystal mix, which for a reactive metal can take up most or all of the contact, as that may be only 11 Å thick", "the search is short and can miss the lowest arrangement, and the barriers have no image lowering or band bending", "the k-mesh is shifted to leave out the zone's centre, so states at a band's very edge aren't sampled; a negative barrier means that the Fermi level lies in the band, and its size is rough", "VASP supplied the band edges' small steps from the k-mesh to the true extrema, and the spin–orbit shift"], "caution": "Some of these results are doubtful; see the notes after them.", "electron_barrier_eV": 0.4, "hole_barrier_eV": 0.72, "hse06_band_gap_eV": 1.12, "interface_energy_J_per_m2": 0.78, "interface_energy_with_no_reservoir_J_per_m2": 1.34, "values_are": "means over the cells", "cells_without_a_result": 0, "barrier_standard_error_eV": 0.07, "barrier_standard_error_is": "from the 0.14 eV by which such a contact's cells usually scatter", "chemical_potentials_against_the_elements_eV": {"Si": 0.0, "Y": -0.96, "B": -0.48}, "cells": [{"contact_face": "(0001)", "contact_strains_percent": [1.0, 1.0], "area_angstrom2": 38.4, "formula": "B24Si48Y16", "electron_barrier_eV": 0.35, "hole_barrier_eV": 0.77, "interface_energy_J_per_m2": 0.71, "k_mesh": [6, 6, 1], "largest_force_eV_per_angstrom": 0.019, "relaxation_settled": true, "thickest_mixed_layer_angstrom": 0.0, "contact_atoms": 40, "contact_atoms_over_3.6_angstrom_from_the_semiconductors": 32, "structure_from_the_learned_potential": {"lattice_angstrom": [[0.0, 6.662, 0.0], [-5.77, -3.331, 0.0], [-0.983, 1.672, 39.058]], "species": ["B", "B", "B", "B", "B", "B", "B", "B", "Y", "Y", "Y", "Y", "Si", "Si", "Si", "Si", "Si", "Si", "Si", "Si", "Si", "Si", "Si", "Si", "Si", "Si", "Si", "Si", "Si", "Si", "Si", "Si", "Si", "Si", "Si", "Si", "Si", "Si", "Si", "Si", "Si", "Si", "Si", "Si", "Si", "Si", "Si", "Si", "Si", "Si", "Si", "Si", "Si", "Si", "Si", "Si", "Si", "Si", "Si", "Si", "Y", "Y", "Y", "Y", "B", "B", "B", "B", "B", "B", "B", "B", "Y", "Y", "Y", "Y", "B", "B", "B", "B", "B", "B", "B", "B", "Y", "Y", "Y", "Y"], "cartesian_positions_angstrom": [[-0.955, 5.006, -15.665], [-2.876, 1.678, -15.666], [-2.836, 5.005, -15.667], [-5.744, -0.025, -15.664], [-3.816, 3.307, -15.664], [-0.913, 1.679, -15.666], [-3.818, -0.002, -15.648], [-5.742, 3.331, -15.648], [-1.894, 0.115, -13.83], [-4.878, 1.607, -13.834], [-4.68, -1.722, -13.827], [-1.898, 3.332, -13.759], [-1.915, 5.365, -11.407], [-0.148, 2.307, -11.41], [-3.672, 2.318, -11.405], [-5.758, 3.328, -10.747], [-3.835, 0.002, -10.752], [-1.907, 3.33, -10.341], [-5.765, 3.333, -8.333], [-3.841, 0.003, -8.336], [-1.917, 3.333, -8.055], [-1.918, 1.068, -7.464], [-3.879, -2.197, -7.465], [-5.726, 1.133, -7.462], [-1.923, 1.11, -5.104], [-3.846, -2.221, -5.104], [0.0, 4.442, -5.104], [0.0, 2.221, -4.318], [-1.923, -1.11, -4.318], [-3.846, 2.221, -4.318], [0.0, 2.221, -1.963], [-1.923, -1.11, -1.963], [-3.846, 2.221, -1.963], [-3.846, 0.0, -1.178], [0.0, 6.662, -1.178], [-1.923, 3.331, -1.178], [-3.846, 0.0, 1.178], [0.0, 6.662, 1.178], [-1.923, 3.331, 1.178], [-1.923, 1.11, 1.963], [-3.846, -2.221, 1.963], [0.0, 4.442, 1.963], [-1.923, 1.11, 4.318], [-3.846, -2.221, 4.318], [0.0, 4.442, 4.318], [0.0, 2.221, 5.104], [-1.923, -1.11, 5.104], [-3.846, 2.221, 5.104], [-5.775, -1.069, 7.464], [-3.815, 2.199, 7.464], [-1.967, 5.529, 7.465], [-5.776, 3.33, 8.055], [-3.853, -0.001, 8.33], [-1.928, 3.329, 8.33], [-5.777, 3.328, 10.343], [-3.855, -0.006, 10.747], [-1.931, 3.324, 10.748], [-5.78, 1.289, 11.409], [-1.774, 1.01, 11.411], [-4.014, 4.343, 11.413], [-5.768, 3.33, 13.772], [-2.783, 5.054, 13.833], [-5.768, -0.113, 13.841], [-2.981, 1.722, 13.845], [-1.919, 3.333, 15.652], [-3.844, -0.002, 15.653], [-4.827, 1.656, 15.67], [-0.978, 1.651, 15.67], [-4.783, -1.679, 15.67], [-0.938, 4.986, 15.67], [-3.846, 3.356, 15.67], [-1.917, 0.023, 15.67], [-2.881, 1.668, 17.608], [-5.766, 0.002, 17.609], [-2.881, 4.999, 17.608], [-5.766, 3.333, 17.609], [-1.916, 3.334, 19.531], [-4.801, 1.668, 19.532], [-1.917, 0.004, 19.532], [-4.8, -1.664, 19.532], [-0.956, 1.668, 19.532], [-3.84, 0.003, 19.531], [-0.955, 4.998, 19.532], [-3.841, 3.335, 19.532], [-2.88, 1.672, 21.46], [-5.764, 0.005, 21.459], [-2.88, 5.002, 21.459], [-5.765, 3.336, 21.46]]}, "structure_relaxed_in_r2scan": {"lattice_angstrom": [[0.0, 6.662, 0.0], [-5.77, -3.331, 0.0], [-0.968, 1.681, 39.213]], "species": ["B", "B", "B", "B", "B", "B", "B", "B", "Y", "Y", "Y", "Y", "Si", "Si", "Si", "Si", "Si", "Si", "Si", "Si", "Si", "Si", "Si", "Si", "Si", "Si", "Si", "Si", "Si", "Si", "Si", "Si", "Si", "Si", "Si", "Si", "Si", "Si", "Si", "Si", "Si", "Si", "Si", "Si", "Si", "Si", "Si", "Si", "Si", "Si", "Si", "Si", "Si", "Si", "Si", "Si", "Si", "Si", "Si", "Si", "Y", "Y", "Y", "Y", "B", "B", "B", "B", "B", "B", "B", "B", "Y", "Y", "Y", "Y", "B", "B", "B", "B", "B", "B", "B", "B", "Y", "Y", "Y", "Y"], "cartesian_positions_angstrom": [[-0.969, 4.975, -15.74], [-2.872, 1.681, -15.738], [-2.854, 4.978, -15.749], [-5.772, -0.017, -15.757], [-3.817, 3.312, -15.749], [-0.947, 1.674, -15.756], [-3.839, -0.012, -15.732], [-5.756, 3.329, -15.732], [-1.909, 0.044, -13.966], [-4.84, 1.626, -13.963], [-4.761, -1.697, -13.959], [-1.904, 3.321, -13.853], [-1.907, 5.415, -11.416], [-0.101, 2.295, -11.412], [-3.713, 2.296, -11.419], [-5.752, 3.33, -10.682], [-3.824, 0.004, -10.683], [-1.904, 3.33, -10.41], [-5.764, 3.336, -8.294], [-3.839, 0.004, -8.294], [-1.918, 3.336, -8.11], [-1.913, 1.084, -7.459], [-3.861, -2.206, -7.459], [-5.734, 1.126, -7.46], [-1.923, 1.11, -5.104], [-3.846, -2.221, -5.104], [0.0, 4.442, -5.104], [0.0, 2.221, -4.318], [-1.923, -1.11, -4.318], [-3.846, 2.221, -4.318], [0.0, 2.221, -1.963], [-1.923, -1.11, -1.963], [-3.846, 2.221, -1.963], [-3.846, 0.0, -1.178], [0.0, 6.662, -1.178], [-1.923, 3.331, -1.178], [-3.846, 0.0, 1.178], [0.0, 6.662, 1.178], [-1.923, 3.331, 1.178], [-1.923, 1.11, 1.963], [-3.846, -2.221, 1.963], [0.0, 4.442, 1.963], [-1.923, 1.11, 4.318], [-3.846, -2.221, 4.318], [0.0, 4.442, 4.318], [0.0, 2.221, 5.104], [-1.923, -1.11, 5.104], [-3.846, 2.221, 5.104], [-5.777, -1.085, 7.456], [-3.828, 2.203, 7.456], [-1.956, 5.535, 7.457], [-5.771, 3.325, 8.102], [-3.851, -0.007, 8.292], [-1.926, 3.324, 8.292], [-5.781, 3.329, 10.399], [-3.863, -0.006, 10.678], [-1.935, 3.329, 10.677], [-5.781, 1.248, 11.405], [-1.814, 1.031, 11.401], [-3.974, 4.364, 11.409], [-5.772, 3.34, 13.833], [-2.832, 5.036, 13.939], [-5.764, -0.046, 13.945], [-2.914, 1.698, 13.94], [-1.918, 3.333, 15.709], [-3.835, 0.01, 15.709], [-4.82, 1.684, 15.726], [-0.957, 1.656, 15.734], [-4.801, -1.682, 15.716], [-0.935, 5.018, 15.717], [-3.857, 3.35, 15.726], [-1.903, 0.016, 15.735], [-2.878, 1.675, 17.68], [-5.763, 0.006, 17.676], [-2.879, 5.004, 17.678], [-5.765, 3.339, 17.688], [-1.918, 3.334, 19.596], [-4.804, 1.667, 19.592], [-1.921, 0.004, 19.591], [-4.805, -1.664, 19.595], [-0.954, 1.677, 19.59], [-3.838, 0.013, 19.595], [-0.951, 5.007, 19.596], [-3.838, 3.344, 19.592], [-2.88, 1.674, 21.512], [-5.764, 0.006, 21.508], [-2.878, 5.004, 21.5], [-5.763, 3.338, 21.51]]}}, {"contact_face": "(10-10)", "contact_strains_percent": [1.0, -0.5], "area_angstrom2": 51.3, "formula": "B35Si64Y20", "electron_barrier_eV": 0.56, "hole_barrier_eV": 0.56, "interface_energy_J_per_m2": 0.72, "rough_electron_barriers_at_the_semiconductors_upper_and_lower_faces_from_the_field_in_its_middle_eV": [0.45, 0.67], "k_mesh": [4, 4, 1], "largest_force_eV_per_angstrom": 0.049, "relaxation_settled": true, "thickest_mixed_layer_angstrom": 0.0, "contact_atoms": 55, "contact_atoms_over_3.6_angstrom_from_the_semiconductors": 41, "structure_from_the_learned_potential": {"lattice_angstrom": [[7.693, 0.0, 0.0], [-3.846, 6.662, 0.0], [-0.028, 2.428, 39.571]], "species": ["B", "B", "B", "B", "B", "B", "B", "B", "Y", "Y", "Y", "Y", "B", "B", "Si", "Si", "Si", "Si", "Si", "Si", "Si", "Si", "Si", "Si", "Si", "Si", "Si", "Si", "Si", "Si", "Si", "Si", "Si", "Si", "Si", "Si", "Si", "Si", "Si", "Si", "Si", "Si", "Si", "Si", "Si", "Si", "Si", "Si", "Si", "Si", "Si", "Si", "Si", "Si", "Si", "Si", "Si", "Si", "Si", "Si", "Si", "Si", "Si", "Si", "Si", "Si", "Si", "Si", "Si", "Si", "Si", "Si", "Si", "Si", "Si", "Si", "Si", "Si", "B", "Y", "Y", "Y", "Y", "B", "B", "B", "B", "B", "B", "B", "B", "Y", "Y", "Y", "Y", "B", "B", "B", "B", "B", "B", "B", "B", "Y", "Y", "Y", "Y", "B", "B", "B", "B", "B", "B", "B", "B", "Y", "Y", "Y", "Y"], "cartesian_positions_angstrom": [[0.004, 3.836, -16.017], [3.85, 3.835, -16.018], [0.003, 0.436, -16.017], [3.85, 0.436, -16.018], [3.852, 5.464, -15.212], [0.005, 5.464, -15.212], [3.851, 2.131, -15.075], [0.005, 2.131, -15.074], [5.778, 0.426, -13.909], [1.931, 0.426, -13.909], [1.928, 3.823, -13.869], [-1.919, 3.823, -13.869], [3.854, 2.139, -13.452], [0.008, 2.139, -13.451], [3.857, 2.204, -11.525], [0.011, 2.204, -11.524], [-1.915, 5.526, -11.408], [1.931, 5.526, -11.408], [0.008, 6.636, -10.607], [3.854, 6.636, -10.607], [5.78, 3.321, -10.6], [1.934, 3.321, -10.6], [0.007, 0.015, -8.254], [3.853, 0.015, -8.254], [1.929, 3.325, -8.246], [5.776, 3.325, -8.246], [0.006, 4.451, -7.472], [3.852, 4.451, -7.472], [5.776, 1.109, -7.455], [1.93, 1.109, -7.455], [1.923, 1.11, -5.104], [0.0, 4.442, -5.104], [5.77, 1.11, -5.104], [3.846, 4.442, -5.104], [3.846, 2.221, -4.318], [1.923, 5.552, -4.318], [0.0, 2.221, -4.318], [-1.923, 5.552, -4.318], [3.846, 2.221, -1.963], [1.923, 5.552, -1.963], [0.0, 2.221, -1.963], [-1.923, 5.552, -1.963], [-1.923, 3.331, -1.178], [-3.846, 6.662, -1.178], [1.923, 3.331, -1.178], [0.0, 6.662, -1.178], [-1.923, 3.331, 1.178], [-3.846, 6.662, 1.178], [1.923, 3.331, 1.178], [0.0, 6.662, 1.178], [0.0, 4.442, 1.963], [1.923, 1.11, 1.963], [3.846, 4.442, 1.963], [5.77, 1.11, 1.963], [0.0, 4.442, 4.318], [1.923, 1.11, 4.318], [3.846, 4.442, 4.318], [5.77, 1.11, 4.318], [1.923, 5.552, 5.104], [3.846, 2.221, 5.104], [-1.923, 5.552, 5.104], [0.0, 2.221, 5.104], [-1.925, 5.554, 7.452], [1.912, 5.554, 7.452], [-0.007, 2.211, 7.463], [3.839, 2.2, 7.484], [3.84, 6.646, 8.232], [1.912, 3.34, 8.234], [-1.926, 3.34, 8.234], [-0.007, 6.632, 8.28], [-0.012, 0.039, 10.578], [1.876, 3.372, 10.587], [-1.907, 3.372, 10.586], [3.833, 0.012, 10.653], [5.766, 1.158, 11.372], [1.9, 1.158, 11.373], [3.83, 4.462, 11.464], [-0.016, 4.446, 11.6], [3.821, 4.547, 13.38], [5.76, 2.886, 13.797], [1.885, 2.887, 13.798], [1.883, 6.24, 13.829], [-1.941, 6.242, 13.831], [3.82, 4.553, 14.997], [3.819, 1.226, 15.071], [-0.026, 1.232, 15.078], [-0.026, 4.563, 15.157], [-0.029, 2.912, 15.864], [-0.029, 6.212, 15.867], [3.819, 6.269, 15.917], [3.818, 2.853, 15.916], [5.743, 1.233, 16.842], [1.898, 1.233, 16.843], [-1.953, 4.561, 16.844], [1.901, 4.561, 16.844], [3.821, 6.236, 17.838], [-0.026, 6.22, 17.865], [-0.026, 2.906, 17.862], [3.821, 2.889, 17.837], [-0.027, 1.236, 18.782], [3.82, 1.227, 18.784], [-0.027, 4.563, 18.782], [3.821, 4.563, 18.779], [5.742, 2.899, 19.737], [1.9, 2.899, 19.737], [-1.951, 6.226, 19.737], [1.9, 6.226, 19.737], [-0.025, 1.234, 20.692], [3.822, 1.23, 20.693], [-0.025, 4.563, 20.705], [3.822, 4.563, 20.698], [-0.025, 2.903, 21.639], [3.822, 2.903, 21.638], [-0.025, 6.222, 21.639], [3.821, 6.222, 21.638], [-1.948, 4.564, 22.64], [1.899, 4.564, 22.64], [1.899, 1.228, 22.618], [5.746, 1.228, 22.618]]}, "structure_relaxed_in_r2scan": {"lattice_angstrom": [[7.693, 0.0, 0.0], [-3.846, 6.662, 0.0], [-0.031, 2.433, 39.568]], "species": ["B", "B", "B", "B", "B", "B", "B", "B", "Y", "Y", "Y", "Y", "B", "B", "Si", "Si", "Si", "Si", "Si", "Si", "Si", "Si", "Si", "Si", "Si", "Si", "Si", "Si", "Si", "Si", "Si", "Si", "Si", "Si", "Si", "Si", "Si", "Si", "Si", "Si", "Si", "Si", "Si", "Si", "Si", "Si", "Si", "Si", "Si", "Si", "Si", "Si", "Si", "Si", "Si", "Si", "Si", "Si", "Si", "Si", "Si", "Si", "Si", "Si", "Si", "Si", "Si", "Si", "Si", "Si", "Si", "Si", "Si", "Si", "Si", "Si", "Si", "Si", "B", "Y", "Y", "Y", "Y", "B", "B", "B", "B", "B", "B", "B", "B", "Y", "Y", "Y", "Y", "B", "B", "B", "B", "B", "B", "B", "B", "Y", "Y", "Y", "Y", "B", "B", "B", "B", "B", "B", "B", "B", "Y", "Y", "Y", "Y"], "cartesian_positions_angstrom": [[0.003, 3.832, -16.05], [3.853, 3.841, -16.052], [0.005, 0.427, -16.053], [3.85, 0.417, -16.056], [3.849, 5.46, -15.228], [0.012, 5.459, -15.229], [3.851, 2.145, -15.1], [0.004, 2.143, -15.096], [5.773, 0.401, -13.89], [1.929, 0.402, -13.891], [1.929, 3.838, -13.844], [-1.92, 3.836, -13.845], [3.857, 2.141, -13.484], [0.011, 2.14, -13.48], [3.858, 2.194, -11.533], [0.012, 2.196, -11.529], [-1.911, 5.535, -11.387], [1.934, 5.536, -11.385], [0.009, 6.64, -10.587], [3.857, 6.639, -10.588], [5.783, 3.317, -10.611], [1.939, 3.316, -10.611], [0.004, 0.018, -8.238], [3.851, 0.017, -8.237], [1.927, 3.317, -8.252], [5.774, 3.317, -8.252], [0.003, 4.447, -7.476], [3.85, 4.448, -7.476], [5.772, 1.108, -7.449], [1.926, 1.108, -7.449], [1.923, 1.11, -5.104], [0.0, 4.442, -5.104], [5.77, 1.11, -5.104], [3.846, 4.442, -5.104], [3.846, 2.221, -4.318], [1.923, 5.552, -4.318], [0.0, 2.221, -4.318], [-1.923, 5.552, -4.318], [3.846, 2.221, -1.963], [1.923, 5.552, -1.963], [0.0, 2.221, -1.963], [-1.923, 5.552, -1.963], [-1.923, 3.331, -1.178], [-3.846, 6.662, -1.178], [1.923, 3.331, -1.178], [0.0, 6.662, -1.178], [-1.923, 3.331, 1.178], [-3.846, 6.662, 1.178], [1.923, 3.331, 1.178], [0.0, 6.662, 1.178], [0.0, 4.442, 1.963], [1.923, 1.11, 1.963], [3.846, 4.442, 1.963], [5.77, 1.11, 1.963], [0.0, 4.442, 4.318], [1.923, 1.11, 4.318], [3.846, 4.442, 4.318], [5.77, 1.11, 4.318], [1.923, 5.552, 5.104], [3.846, 2.221, 5.104], [-1.923, 5.552, 5.104], [0.0, 2.221, 5.104], [-1.929, 5.555, 7.448], [1.917, 5.556, 7.45], [-0.009, 2.22, 7.468], [3.838, 2.21, 7.484], [3.84, 6.654, 8.224], [1.909, 3.346, 8.246], [-1.931, 3.346, 8.243], [-0.009, 6.639, 8.251], [-0.012, 0.035, 10.566], [1.882, 3.378, 10.61], [-1.921, 3.374, 10.605], [3.834, 0.032, 10.611], [5.768, 1.15, 11.373], [1.897, 1.15, 11.374], [3.827, 4.48, 11.49], [-0.022, 4.484, 11.565], [3.82, 4.54, 13.425], [5.741, 2.878, 13.8], [1.914, 2.872, 13.802], [1.885, 6.249, 13.835], [-1.94, 6.255, 13.849], [3.825, 4.546, 15.043], [3.819, 1.215, 15.111], [-0.022, 1.245, 15.117], [-0.027, 4.559, 15.208], [-0.02, 2.905, 15.899], [-0.027, 6.212, 15.912], [3.819, 6.269, 15.952], [3.828, 2.857, 15.963], [5.744, 1.232, 16.853], [1.9, 1.233, 16.844], [-1.965, 4.561, 16.867], [1.915, 4.558, 16.868], [3.826, 6.235, 17.856], [-0.019, 6.208, 17.857], [-0.03, 2.911, 17.857], [3.818, 2.892, 17.861], [-0.028, 1.23, 18.791], [3.824, 1.232, 18.794], [-0.024, 4.56, 18.776], [3.822, 4.561, 18.792], [5.744, 2.897, 19.747], [1.893, 2.895, 19.738], [-1.942, 6.228, 19.735], [1.898, 6.227, 19.747], [-0.028, 1.239, 20.68], [3.826, 1.22, 20.682], [-0.026, 4.561, 20.684], [3.821, 4.564, 20.681], [-0.032, 2.899, 21.628], [3.815, 2.899, 21.628], [-0.022, 6.224, 21.625], [3.827, 6.224, 21.626], [-1.945, 4.565, 22.62], [1.897, 4.561, 22.62], [1.898, 1.229, 22.64], [5.745, 1.229, 22.63]]}}, {"contact_face": "(0001)", "contact_strains_percent": [2.8, 2.8], "area_angstrom2": 89.7, "formula": "B54Si112Y36", "electron_barrier_eV": 0.34, "hole_barrier_eV": 0.78, "interface_energy_J_per_m2": 0.65, "k_mesh": [4, 4, 1], "largest_force_eV_per_angstrom": 0.116, "relaxation_settled": true, "thickest_mixed_layer_angstrom": 0.0, "contact_atoms": 90, "contact_atoms_over_3.6_angstrom_from_the_semiconductors": 72, "structure_from_the_learned_potential": {"lattice_angstrom": [[-1.923, 9.993, 0.0], [-7.693, -6.662, 0.0], [4.465, -0.384, 39.094]], "species": ["B", "B", "B", "B", "B", "B", "B", "B", "B", "B", "B", "B", "B", "B", "B", "B", "B", "B", "Y", "Y", "Y", "Y", "Y", "Y", "Y", "Y", "Y", "Si", "Si", "Si", "Si", "Si", "Si", "Si", "Si", "Si", "Si", "Si", "Si", "Si", "Si", "Si", "Si", "Si", "Si", "Si", "Si", "Si", "Si", "Si", "Si", "Si", "Si", "Si", "Si", "Si", "Si", "Si", "Si", "Si", "Si", "Si", "Si", "Si", "Si", "Si", "Si", "Si", "Si", "Si", "Si", "Si", "Si", "Si", "Si", "Si", "Si", "Si", "Si", "Si", "Si", "Si", "Si", "Si", "Si", "Si", "Si", "Si", "Si", "Si", "Si", "Si", "Si", "Si", "Si", "Si", "Si", "Si", "Si", "Si", "Si", "Si", "Si", "Si", "Si", "Si", "Si", "Si", "Si", "Si", "Si", "Si", "Si", "Si", "Si", "Si", "Si", "Si", "Si", "Si", "Si", "Si", "Si", "Si", "Si", "Si", "Si", "Si", "Si", "Si", "Si", "Si", "Si", "Si", "Si", "Si", "Si", "Si", "Si", "Y", "Y", "Y", "Y", "Y", "Y", "Y", "Y", "Y", "B", "B", "B", "B", "B", "B", "B", "B", "B", "B", "B", "B", "B", "B", "B", "B", "B", "B", "Y", "Y", "Y", "Y", "Y", "Y", "Y", "Y", "Y", "B", "B", "B", "B", "B", "B", "B", "B", "B", "B", "B", "B", "B", "B", "B", "B", "B", "B", "Y", "Y", "Y", "Y", "Y", "Y", "Y", "Y", "Y"], "cartesian_positions_angstrom": [[-5.768, 3.36, -15.735], [-6.464, 1.508, -15.726], [-7.026, 4.892, -15.727], [-3.808, 3.684, -15.726], [-2.568, 2.218, -15.706], [-5.771, -1.8, -15.703], [-4.453, -3.294, -15.706], [-8.349, 1.163, -15.704], [-0.612, 2.616, -15.7], [-1.916, -1.082, -15.702], [-1.289, 5.934, -15.7], [-3.14, 5.574, -15.702], [-7.069, -5.47, -15.7], [-5.158, -0.017, -15.698], [-3.2, 0.37, -15.683], [-4.452, 7.08, -15.683], [-1.942, 9.299, -15.679], [-7.687, -2.193, -15.671], [-5.031, 5.166, -13.998], [-4.575, 1.827, -13.988], [-7.692, 3.104, -13.977], [-1.905, 3.976, -13.826], [-3.84, -1.471, -13.827], [-7.159, -0.291, -13.82], [-6.306, -3.595, -13.82], [-1.301, 0.776, -13.819], [-2.538, 7.444, -13.817], [-1.916, -1.105, -11.489], [-5.731, -1.167, -11.434], [-7.74, -4.438, -11.436], [-1.882, 5.614, -11.432], [-7.615, 1.975, -11.416], [-5.999, 5.61, -11.412], [-3.652, 2.388, -11.406], [-5.754, 3.326, -10.739], [-3.921, 6.658, -10.697], [-9.554, 3.262, -10.702], [-3.802, 0.075, -10.69], [-1.833, 3.428, -10.484], [-5.874, -3.315, -10.481], [-7.638, -0.113, -10.478], [-5.764, 3.332, -8.332], [-3.854, 6.665, -8.305], [-9.604, 3.324, -8.309], [-3.834, 0.011, -8.301], [-1.916, 3.362, -8.164], [-5.788, -3.343, -8.162], [-7.663, -0.01, -8.16], [-1.908, 1.102, -7.48], [-1.933, 7.774, -7.48], [-3.836, -2.206, -7.477], [-7.684, 4.407, -7.471], [-3.874, 4.458, -7.472], [-5.734, 1.133, -7.469], [-7.687, -2.218, -7.405], [-7.693, -2.221, -5.104], [-1.923, 7.773, -5.104], [-5.77, 1.11, -5.104], [-7.693, 4.442, -5.104], [-1.923, 1.11, -5.104], [-3.846, 4.442, -5.104], [-3.846, -2.221, -5.104], [-5.77, -1.11, -4.318], [-7.693, 2.221, -4.318], [-3.846, 2.221, -4.318], [-5.77, 5.552, -4.318], [-7.693, -4.442, -4.318], [-1.923, 5.552, -4.318], [-1.923, -1.11, -4.318], [-5.77, -1.11, -1.963], [-7.693, 2.221, -1.963], [-3.846, 2.221, -1.963], [-5.77, 5.552, -1.963], [-7.693, -4.442, -1.963], [-1.923, 5.552, -1.963], [-1.923, -1.11, -1.963], [-3.846, 0.0, -1.178], [-5.77, 3.331, -1.178], [-1.923, 3.331, -1.178], [-3.846, 6.662, -1.178], [-5.77, -3.331, -1.178], [-7.693, 0.0, -1.178], [-1.923, 9.993, -1.178], [-3.846, 0.0, 1.178], [-5.77, 3.331, 1.178], [-1.923, 3.331, 1.178], [-3.846, 6.662, 1.178], [-5.77, -3.331, 1.178], [-7.693, 0.0, 1.178], [-1.923, 9.993, 1.178], [-1.923, 1.11, 1.963], [-3.846, 4.442, 1.963], [-7.693, -2.221, 1.963], [-1.923, 7.773, 1.963], [-3.846, -2.221, 1.963], [-5.77, 1.11, 1.963], [-7.693, 4.442, 1.963], [-1.923, 1.11, 4.318], [-3.846, 4.442, 4.318], [-7.693, -2.221, 4.318], [-1.923, 7.773, 4.318], [-3.846, -2.221, 4.318], [-5.77, 1.11, 4.318], [-7.693, 4.442, 4.318], [-7.693, -4.442, 5.104], [-1.923, 5.552, 5.104], [-5.77, -1.11, 5.104], [-7.693, 2.221, 5.104], [-1.923, -1.11, 5.104], [-3.846, 2.221, 5.104], [-5.77, 5.552, 5.104], [-5.777, 5.551, 7.406], [-1.897, 5.537, 7.47], [-5.78, -1.077, 7.47], [-7.729, 2.198, 7.471], [-1.938, -1.101, 7.478], [-3.84, 2.221, 7.478], [-7.705, -4.456, 7.479], [-5.801, 3.344, 8.161], [-3.853, 6.633, 8.16], [-5.752, -3.318, 8.161], [-3.858, 0.008, 8.299], [-1.918, 3.33, 8.3], [-1.936, 9.98, 8.304], [-7.699, -0.003, 8.331], [-3.932, 6.565, 10.481], [-5.662, -3.355, 10.482], [-5.823, 3.44, 10.482], [-1.849, 3.336, 10.694], [-3.904, 0.063, 10.691], [-1.974, 9.911, 10.699], [-7.701, -0.004, 10.741], [-5.838, 1.345, 11.411], [-7.465, -2.294, 11.418], [-2.111, 7.589, 11.421], [-7.738, 4.488, 11.433], [-3.794, -2.228, 11.436], [-3.891, 4.385, 11.436], [-1.939, 1.109, 11.488], [-7.715, -5.144, 13.824], [-2.563, -0.742, 13.828], [-3.245, 2.584, 13.831], [-3.88, 6.052, 13.828], [-6.319, 3.664, 13.833], [-5.246, -3.02, 13.833], [-8.45, -1.787, 13.991], [-8.905, 1.55, 13.995], [-5.789, 0.277, 13.998], [-5.787, 5.564, 15.674], [-0.66, -0.328, 15.683], [-3.838, 0.733, 15.685], [-1.327, 2.955, 15.685], [-8.318, 3.391, 15.702], [-4.482, -1.152, 15.701], [-2.641, 4.46, 15.702], [-1.941, 1.121, 15.704], [-5.781, -4.822, 15.702], [-3.246, -2.577, 15.704], [-3.215, 7.813, 15.707], [-5.126, 2.21, 15.708], [-7.102, -3.326, 15.708], [-4.491, 4.099, 15.705], [-7.015, 1.866, 15.728], [-6.456, -1.522, 15.729], [-1.975, 6.348, 15.729], [-7.713, 0.011, 15.739], [-7.714, -5.167, 17.637], [-2.581, -0.727, 17.636], [-8.99, 1.504, 17.647], [-5.149, -2.957, 17.637], [-3.872, 5.942, 17.637], [-8.363, -1.84, 17.648], [-6.421, 3.717, 17.637], [-3.226, 2.602, 17.637], [-5.781, 0.374, 17.647], [-7.068, -3.321, 19.548], [-1.944, 1.125, 19.547], [-8.346, 3.346, 19.549], [-4.504, -1.102, 19.548], [-3.22, 7.79, 19.548], [-7.706, 0.016, 19.551], [-5.784, 5.564, 19.547], [-2.583, 4.46, 19.547], [-5.146, 2.235, 19.55], [-5.788, -4.802, 19.549], [-0.662, -0.358, 19.548], [-7.064, 1.863, 19.55], [-3.223, -2.577, 19.55], [-1.94, 6.309, 19.549], [-6.425, -1.472, 19.55], [-4.504, 4.09, 19.549], [-1.301, 2.972, 19.547], [-3.862, 0.753, 19.547], [-7.716, -5.177, 21.454], [-2.591, -0.727, 21.466], [-8.991, 1.495, 21.464], [-5.14, -2.953, 21.465], [-3.863, 5.948, 21.464], [-8.342, -1.834, 21.452], [-6.431, 3.717, 21.466], [-3.232, 2.615, 21.454], [-5.785, 0.388, 21.465]]}, "structure_relaxed_in_r2scan": {"lattice_angstrom": [[-1.923, 9.993, 0.0], [-7.693, -6.662, 0.0], [4.464, -0.384, 39.146]], "species": ["B", "B", "B", "B", "B", "B", "B", "B", "B", "B", "B", "B", "B", "B", "B", "B", "B", "B", "Y", "Y", "Y", "Y", "Y", "Y", "Y", "Y", "Y", "Si", "Si", "Si", "Si", "Si", "Si", "Si", "Si", "Si", "Si", "Si", "Si", "Si", "Si", "Si", "Si", "Si", "Si", "Si", "Si", "Si", "Si", "Si", "Si", "Si", "Si", "Si", "Si", "Si", "Si", "Si", "Si", "Si", "Si", "Si", "Si", "Si", "Si", "Si", "Si", "Si", "Si", "Si", "Si", "Si", "Si", "Si", "Si", "Si", "Si", "Si", "Si", "Si", "Si", "Si", "Si", "Si", "Si", "Si", "Si", "Si", "Si", "Si", "Si", "Si", "Si", "Si", "Si", "Si", "Si", "Si", "Si", "Si", "Si", "Si", "Si", "Si", "Si", "Si", "Si", "Si", "Si", "Si", "Si", "Si", "Si", "Si", "Si", "Si", "Si", "Si", "Si", "Si", "Si", "Si", "Si", "Si", "Si", "Si", "Si", "Si", "Si", "Si", "Si", "Si", "Si", "Si", "Si", "Si", "Si", "Si", "Si", "Y", "Y", "Y", "Y", "Y", "Y", "Y", "Y", "Y", "B", "B", "B", "B", "B", "B", "B", "B", "B", "B", "B", "B", "B", "B", "B", "B", "B", "B", "Y", "Y", "Y", "Y", "Y", "Y", "Y", "Y", "Y", "B", "B", "B", "B", "B", "B", "B", "B", "B", "B", "B", "B", "B", "B", "B", "B", "B", "B", "Y", "Y", "Y", "Y", "Y", "Y", "Y", "Y", "Y"], "cartesian_positions_angstrom": [[-5.766, 3.357, -15.76], [-6.448, 1.481, -15.749], [-7.048, 4.886, -15.747], [-3.802, 3.702, -15.75], [-2.538, 2.222, -15.736], [-5.766, -1.814, -15.731], [-4.476, -3.273, -15.731], [-8.357, 1.128, -15.734], [-0.622, 2.608, -15.727], [-1.916, -1.082, -15.748], [-1.291, 5.933, -15.73], [-3.146, 5.57, -15.727], [-7.066, -5.473, -15.724], [-5.161, -0.018, -15.727], [-3.177, 0.364, -15.717], [-4.465, 7.089, -15.718], [-1.956, 9.276, -15.716], [-7.688, -2.196, -15.683], [-5.074, 5.186, -14.047], [-4.533, 1.842, -14.047], [-7.69, 3.039, -14.048], [-1.917, 3.997, -13.887], [-3.835, -1.448, -13.881], [-7.14, -0.305, -13.878], [-6.324, -3.623, -13.872], [-1.273, 0.758, -13.888], [-2.561, 7.428, -13.885], [-1.922, -1.101, -11.478], [-5.744, -1.174, -11.448], [-7.758, -4.425, -11.439], [-1.876, 5.614, -11.442], [-7.632, 2.058, -11.396], [-5.942, 5.592, -11.39], [-3.728, 2.355, -11.39], [-5.764, 3.335, -10.63], [-3.894, 6.66, -10.662], [-9.578, 3.298, -10.662], [-3.83, 0.049, -10.66], [-1.874, 3.416, -10.51], [-5.858, -3.328, -10.506], [-7.641, -0.073, -10.51], [-5.766, 3.333, -8.266], [-3.851, 6.668, -8.285], [-9.612, 3.325, -8.284], [-3.838, 0.005, -8.282], [-1.918, 3.358, -8.182], [-5.79, -3.338, -8.179], [-7.671, -0.012, -8.181], [-1.916, 1.106, -7.476], [-1.927, 7.774, -7.475], [-3.84, -2.214, -7.474], [-7.694, 4.421, -7.461], [-3.859, 4.459, -7.461], [-5.744, 1.119, -7.461], [-7.69, -2.219, -7.413], [-7.693, -2.221, -5.104], [-1.923, 7.773, -5.104], [-5.77, 1.11, -5.104], [-7.693, 4.442, -5.104], [-1.923, 1.11, -5.104], [-3.846, 4.442, -5.104], [-3.846, -2.221, -5.104], [-5.77, -1.11, -4.318], [-7.693, 2.221, -4.318], [-3.846, 2.221, -4.318], [-5.77, 5.552, -4.318], [-7.693, -4.442, -4.318], [-1.923, 5.552, -4.318], [-1.923, -1.11, -4.318], [-5.77, -1.11, -1.963], [-7.693, 2.221, -1.963], [-3.846, 2.221, -1.963], [-5.77, 5.552, -1.963], [-7.693, -4.442, -1.963], [-1.923, 5.552, -1.963], [-1.923, -1.11, -1.963], [-3.846, 0.0, -1.178], [-5.77, 3.331, -1.178], [-1.923, 3.331, -1.178], [-3.846, 6.662, -1.178], [-5.77, -3.331, -1.178], [-7.693, 0.0, -1.178], [-1.923, 9.993, -1.178], [-3.846, 0.0, 1.178], [-5.77, 3.331, 1.178], [-1.923, 3.331, 1.178], [-3.846, 6.662, 1.178], [-5.77, -3.331, 1.178], [-7.693, 0.0, 1.178], [-1.923, 9.993, 1.178], [-1.923, 1.11, 1.963], [-3.846, 4.442, 1.963], [-7.693, -2.221, 1.963], [-1.923, 7.773, 1.963], [-3.846, -2.221, 1.963], [-5.77, 1.11, 1.963], [-7.693, 4.442, 1.963], [-1.923, 1.11, 4.318], [-3.846, 4.442, 4.318], [-7.693, -2.221, 4.318], [-1.923, 7.773, 4.318], [-3.846, -2.221, 4.318], [-5.77, 1.11, 4.318], [-7.693, 4.442, 4.318], [-7.693, -4.442, 5.104], [-1.923, 5.552, 5.104], [-5.77, -1.11, 5.104], [-7.693, 2.221, 5.104], [-1.923, -1.11, 5.104], [-3.846, 2.221, 5.104], [-5.77, 5.552, 5.104], [-5.776, 5.552, 7.411], [-1.912, 5.537, 7.46], [-5.771, -1.089, 7.46], [-7.72, 2.213, 7.461], [-1.932, -1.104, 7.475], [-3.846, 2.222, 7.475], [-7.702, -4.448, 7.474], [-5.795, 3.346, 8.18], [-3.854, 6.637, 8.178], [-5.753, -3.323, 8.178], [-3.852, 0.008, 8.282], [-1.922, 3.329, 8.284], [-1.934, 9.988, 8.285], [-7.698, -0.001, 8.267], [-3.902, 6.581, 10.502], [-5.683, -3.33, 10.503], [-5.827, 3.412, 10.506], [-1.882, 3.34, 10.661], [-3.889, 0.039, 10.659], [-1.948, 9.943, 10.663], [-7.7, -0.005, 10.632], [-5.834, 1.281, 11.389], [-7.523, -2.261, 11.39], [-2.049, 7.632, 11.388], [-7.729, 4.51, 11.44], [-3.782, -2.233, 11.435], [-3.901, 4.389, 11.438], [-1.931, 1.11, 11.475], [-7.717, -5.176, 13.874], [-2.589, -0.724, 13.879], [-3.22, 2.598, 13.876], [-3.867, 6.033, 13.871], [-6.333, 3.67, 13.873], [-5.229, -3.007, 13.864], [-8.405, -1.818, 14.034], [-8.944, 1.528, 14.033], [-5.787, 0.324, 14.043], [-5.787, 5.563, 15.674], [-0.683, -0.327, 15.707], [-3.826, 0.752, 15.706], [-1.318, 2.942, 15.706], [-8.316, 3.386, 15.717], [-4.487, -1.156, 15.714], [-2.637, 4.461, 15.716], [-1.944, 1.117, 15.737], [-5.787, -4.812, 15.722], [-3.238, -2.574, 15.717], [-3.245, 7.806, 15.723], [-5.118, 2.238, 15.723], [-7.079, -3.351, 15.724], [-4.491, 4.097, 15.72], [-7.031, 1.886, 15.738], [-6.432, -1.522, 15.736], [-1.981, 6.33, 15.739], [-7.715, 0.011, 15.75], [-7.711, -5.173, 17.671], [-2.585, -0.728, 17.668], [-8.994, 1.505, 17.666], [-5.147, -2.963, 17.668], [-3.874, 5.94, 17.669], [-8.365, -1.845, 17.672], [-6.419, 3.718, 17.666], [-3.225, 2.605, 17.671], [-5.777, 0.373, 17.668], [-7.07, -3.326, 19.567], [-1.947, 1.119, 19.579], [-8.345, 3.343, 19.566], [-4.51, -1.106, 19.56], [-3.224, 7.786, 19.563], [-7.711, 0.014, 19.565], [-5.788, 5.561, 19.557], [-2.587, 4.456, 19.564], [-5.151, 2.23, 19.571], [-5.789, -4.802, 19.568], [-0.668, -0.359, 19.567], [-7.067, 1.864, 19.552], [-3.224, -2.578, 19.576], [-1.943, 6.31, 19.566], [-6.426, -1.472, 19.568], [-4.503, 4.089, 19.571], [-1.302, 2.97, 19.566], [-3.861, 0.753, 19.559], [-7.713, -5.184, 21.467], [-2.594, -0.734, 21.467], [-8.995, 1.495, 21.463], [-5.138, -2.957, 21.465], [-3.866, 5.946, 21.465], [-8.341, -1.834, 21.462], [-6.427, 3.711, 21.466], [-3.236, 2.61, 21.465], [-5.787, 0.378, 21.462]]}}, {"contact_face": "(10-11)", "contact_strains_percent": [1.0, 0.0], "area_angstrom2": 64.1, "formula": "B47Si79Y26", "electron_barrier_eV": 0.33, "hole_barrier_eV": 0.79, "interface_energy_J_per_m2": 1.05, "rough_electron_barriers_at_the_semiconductors_upper_and_lower_faces_from_the_field_in_its_middle_eV": [0.56, 0.1], "k_mesh": [4, 4, 1], "largest_force_eV_per_angstrom": 0.085, "relaxation_settled": true, "thickest_mixed_layer_angstrom": 0.8, "contact_atoms": 73, "contact_atoms_over_3.6_angstrom_from_the_semiconductors": 46, "structure_from_the_learned_potential": {"lattice_angstrom": [[0.0, 6.662, 0.0], [-9.616, -3.331, 0.0], [0.638, 1.169, 39.03]], "species": ["B", "B", "B", "B", "Y", "Y", "Y", "Y", "B", "B", "B", "B", "B", "B", "B", "B", "Y", "Y", "Y", "Y", "B", "B", "B", "B", "Si", "Si", "Si", "Si", "Si", "Y", "Y", "Si", "Si", "Si", "Si", "Si", "Si", "Si", "Si", "Si", "Si", "Si", "Si", "Si", "Si", "Si", "Si", "Si", "Si", "Si", "Si", "Si", "Si", "Si", "Si", "Si", "Si", "Si", "Si", "Si", "Si", "Si", "Si", "Si", "Si", "Si", "Si", "Si", "Si", "Si", "Si", "Si", "Si", "Si", "Si", "Si", "Si", "Si", "Si", "Si", "Si", "Si", "Si", "Si", "Si", "Si", "Si", "Si", "Si", "Si", "Si", "Si", "Si", "Si", "Si", "Si", "Si", "Si", "Si", "Si", "Si", "Si", "Si", "Si", "Si", "B", "B", "Y", "Y", "Y", "Y", "B", "B", "B", "B", "B", "B", "B", "B", "B", "Y", "Y", "Y", "Y", "B", "B", "B", "B", "B", "B", "B", "B", "Y", "Y", "Y", "Y", "B", "B", "B", "B", "B", "B", "B", "B", "Y", "Y", "Y", "Y", "B", "B", "B", "B"], "cartesian_positions_angstrom": [[-3.646, -1.046, -15.384], [-8.441, 0.611, -15.36], [-3.647, 2.276, -15.359], [-8.437, -2.729, -15.347], [-0.93, 5.634, -15.012], [-0.937, 2.275, -15.011], [-5.75, 3.919, -14.984], [-5.752, 0.605, -14.961], [-3.077, 3.956, -14.64], [-3.086, 0.647, -14.601], [-7.874, -1.071, -14.599], [-7.88, 2.261, -14.587], [-1.932, 3.952, -13.253], [-6.728, -1.099, -13.13], [-1.963, 0.678, -13.084], [-6.763, 2.238, -13.016], [-3.938, -1.096, -12.728], [-8.885, 0.585, -12.688], [-8.818, -2.682, -12.628], [-4.071, 2.291, -12.567], [-1.434, 2.373, -12.476], [-1.351, 5.758, -12.451], [-6.18, 3.884, -12.428], [-6.284, 0.524, -12.334], [-1.968, 3.816, -11.033], [-7.368, -0.746, -10.713], [-0.279, 5.498, -10.602], [-5.452, 4.482, -10.526], [-4.918, 0.27, -10.517], [-2.034, 0.981, -10.339], [-7.093, 2.128, -10.227], [-1.881, 3.309, -8.413], [-0.035, 6.54, -8.319], [-7.662, -0.021, -8.276], [-3.88, 0.0, -8.248], [-5.633, 3.495, -8.222], [-7.694, -2.245, -7.494], [0.004, 4.351, -7.461], [-5.751, 1.154, -7.464], [-1.919, 1.12, -7.443], [-3.699, 4.468, -7.436], [-7.693, -2.221, -5.104], [-3.846, 4.442, -5.104], [-5.77, 1.11, -5.104], [0.0, 4.442, -5.104], [-1.923, 1.11, -5.104], [-5.77, -1.11, -4.318], [-1.923, 5.552, -4.318], [-3.846, 2.221, -4.318], [-7.693, 2.221, -4.318], [0.0, 2.221, -4.318], [-5.77, -1.11, -1.963], [-1.923, 5.552, -1.963], [-3.846, 2.221, -1.963], [-7.693, 2.221, -1.963], [0.0, 2.221, -1.963], [-3.846, 0.0, -1.178], [0.0, 6.662, -1.178], [-1.923, 3.331, -1.178], [-5.77, 3.331, -1.178], [-7.693, 0.0, -1.178], [-3.846, 0.0, 1.178], [0.0, 6.662, 1.178], [-1.923, 3.331, 1.178], [-5.77, 3.331, 1.178], [-7.693, 0.0, 1.178], [-1.923, 1.11, 1.963], [-7.693, -2.221, 1.963], [0.0, 4.442, 1.963], [-3.846, 4.442, 1.963], [-5.77, 1.11, 1.963], [-1.923, 1.11, 4.318], [-7.693, -2.221, 4.318], [0.0, 4.442, 4.318], [-3.846, 4.442, 4.318], [-5.77, 1.11, 4.318], [0.0, 2.221, 5.104], [-5.77, -1.11, 5.104], [-7.693, 2.221, 5.104], [-1.923, 5.552, 5.104], [-3.846, 2.221, 5.104], [-9.608, -1.088, 7.443], [-7.702, 2.207, 7.456], [-1.946, 5.547, 7.459], [-5.761, -1.13, 7.476], [-3.868, 2.212, 7.484], [-0.015, 0.021, 8.16], [-1.924, 3.317, 8.237], [-7.669, -0.009, 8.262], [-5.81, 3.314, 8.292], [-3.851, -0.006, 8.296], [-0.057, 0.087, 10.479], [-1.902, 3.272, 10.591], [-7.66, 0.023, 10.632], [-3.824, 0.025, 10.679], [-5.835, 3.292, 10.686], [-9.608, 1.21, 11.198], [-3.83, 4.398, 11.29], [-7.821, -2.167, 11.486], [-1.881, 1.126, 11.575], [-5.742, 1.071, 11.566], [-9.418, -1.831, 13.34], [-4.49, 3.72, 13.412], [-9.31, 1.541, 13.472], [-5.086, 1.509, 13.875], [-0.233, 3.202, 14.525], [-0.18, -0.032, 14.634], [-7.154, 3.437, 14.701], [-2.37, 1.756, 14.694], [-2.308, 5.101, 14.732], [-7.241, 0.017, 14.752], [-4.969, -1.582, 14.769], [-4.398, -0.017, 15.235], [-9.173, -1.554, 15.397], [-4.305, 3.669, 15.487], [-9.148, 1.926, 15.497], [-3.285, 0.126, 16.722], [-8.078, -1.576, 16.8], [-8.05, 1.768, 16.796], [-3.238, 3.446, 16.798], [-5.409, 1.778, 17.063], [-0.609, 3.437, 17.141], [-0.637, 0.119, 17.177], [-5.444, -1.535, 17.203], [-2.716, 1.782, 17.501], [-7.518, 0.114, 17.529], [-2.699, 5.121, 17.526], [-7.506, 3.443, 17.541], [-6.385, 0.133, 19.064], [-1.583, 1.782, 19.059], [-6.38, 3.43, 19.064], [-1.579, 5.119, 19.068], [-3.701, 3.444, 19.442], [-8.508, 1.779, 19.446], [-3.702, 0.122, 19.432], [-8.504, -1.552, 19.448], [-5.815, -1.55, 19.848], [-1.014, 0.117, 19.842], [-5.822, 1.781, 19.822], [-1.016, 3.446, 19.829], [-4.697, -1.549, 21.361], [-9.498, -3.215, 21.358], [-4.694, 1.779, 21.359], [-9.497, 0.114, 21.353], [-2.011, 1.784, 21.744], [-6.811, 0.115, 21.75], [-2.01, 5.114, 21.742], [-6.811, 3.443, 21.75], [-4.13, 3.442, 22.133], [-8.928, 1.782, 22.128], [-4.127, 0.123, 22.129], [-8.926, -1.554, 22.127]]}, "structure_relaxed_in_r2scan": {"lattice_angstrom": [[0.0, 6.662, 0.0], [-9.616, -3.331, 0.0], [0.661, 1.162, 39.013]], "species": ["B", "B", "B", "B", "Y", "Y", "Y", "Y", "B", "B", "B", "B", "B", "B", "B", "B", "Y", "Y", "Y", "Y", "B", "B", "B", "B", "Si", "Si", "Si", "Si", "Si", "Y", "Y", "Si", "Si", "Si", "Si", "Si", "Si", "Si", "Si", "Si", "Si", "Si", "Si", "Si", "Si", "Si", "Si", "Si", "Si", "Si", "Si", "Si", "Si", "Si", "Si", "Si", "Si", "Si", "Si", "Si", "Si", "Si", "Si", "Si", "Si", "Si", "Si", "Si", "Si", "Si", "Si", "Si", "Si", "Si", "Si", "Si", "Si", "Si", "Si", "Si", "Si", "Si", "Si", "Si", "Si", "Si", "Si", "Si", "Si", "Si", "Si", "Si", "Si", "Si", "Si", "Si", "Si", "Si", "Si", "Si", "Si", "Si", "Si", "Si", "Si", "B", "B", "Y", "Y", "Y", "Y", "B", "B", "B", "B", "B", "B", "B", "B", "B", "Y", "Y", "Y", "Y", "B", "B", "B", "B", "B", "B", "B", "B", "Y", "Y", "Y", "Y", "B", "B", "B", "B", "B", "B", "B", "B", "Y", "Y", "Y", "Y", "B", "B", "B", "B"], "cartesian_positions_angstrom": [[-3.66, -1.049, -15.378], [-8.446, 0.612, -15.362], [-3.651, 2.283, -15.358], [-8.443, -2.72, -15.358], [-0.934, 5.631, -14.994], [-0.935, 2.288, -15.004], [-5.756, 3.929, -14.981], [-5.75, 0.604, -14.948], [-3.082, 3.958, -14.644], [-3.092, 0.646, -14.592], [-7.883, -1.07, -14.612], [-7.881, 2.272, -14.584], [-1.954, 3.963, -13.243], [-6.764, -1.094, -13.142], [-1.968, 0.673, -13.104], [-6.779, 2.255, -13.029], [-3.956, -1.087, -12.723], [-8.898, 0.584, -12.685], [-8.844, -2.675, -12.625], [-4.084, 2.289, -12.576], [-1.452, 2.364, -12.459], [-1.353, 5.758, -12.458], [-6.202, 3.9, -12.426], [-6.293, 0.544, -12.336], [-2.035, 3.814, -11.048], [-7.374, -0.731, -10.756], [-0.301, 5.481, -10.601], [-5.468, 4.468, -10.538], [-4.908, 0.285, -10.497], [-2.053, 0.974, -10.34], [-7.092, 2.108, -10.225], [-1.864, 3.307, -8.404], [-0.037, 6.54, -8.342], [-7.66, -0.016, -8.294], [-3.857, 0.004, -8.218], [-5.622, 3.496, -8.238], [-7.677, -2.236, -7.513], [0.014, 4.354, -7.454], [-5.739, 1.148, -7.471], [-1.907, 1.134, -7.429], [-3.685, 4.462, -7.434], [-7.693, -2.221, -5.104], [-3.846, 4.442, -5.104], [-5.77, 1.11, -5.104], [0.0, 4.442, -5.104], [-1.923, 1.11, -5.104], [-5.77, -1.11, -4.318], [-1.923, 5.552, -4.318], [-3.846, 2.221, -4.318], [-7.693, 2.221, -4.318], [0.0, 2.221, -4.318], [-5.77, -1.11, -1.963], [-1.923, 5.552, -1.963], [-3.846, 2.221, -1.963], [-7.693, 2.221, -1.963], [0.0, 2.221, -1.963], [-3.846, 0.0, -1.178], [0.0, 6.662, -1.178], [-1.923, 3.331, -1.178], [-5.77, 3.331, -1.178], [-7.693, 0.0, -1.178], [-3.846, 0.0, 1.178], [0.0, 6.662, 1.178], [-1.923, 3.331, 1.178], [-5.77, 3.331, 1.178], [-7.693, 0.0, 1.178], [-1.923, 1.11, 1.963], [-7.693, -2.221, 1.963], [0.0, 4.442, 1.963], [-3.846, 4.442, 1.963], [-5.77, 1.11, 1.963], [-1.923, 1.11, 4.318], [-7.693, -2.221, 4.318], [0.0, 4.442, 4.318], [-3.846, 4.442, 4.318], [-5.77, 1.11, 4.318], [0.0, 2.221, 5.104], [-5.77, -1.11, 5.104], [-7.693, 2.221, 5.104], [-1.923, 5.552, 5.104], [-3.846, 2.221, 5.104], [-9.616, -1.081, 7.44], [-7.711, 2.218, 7.455], [-1.957, 5.555, 7.454], [-5.77, -1.12, 7.475], [-3.879, 2.222, 7.483], [-0.029, 0.025, 8.155], [-1.934, 3.326, 8.23], [-7.678, 0.001, 8.257], [-5.822, 3.323, 8.3], [-3.861, 0.0, 8.284], [-0.094, 0.11, 10.471], [-1.919, 3.284, 10.581], [-7.682, 0.055, 10.629], [-3.832, 0.041, 10.659], [-5.848, 3.307, 10.711], [-9.642, 1.236, 11.204], [-3.831, 4.425, 11.281], [-7.853, -2.154, 11.45], [-1.915, 1.136, 11.573], [-5.743, 1.074, 11.568], [-9.386, -1.82, 13.334], [-4.496, 3.725, 13.401], [-9.211, 1.559, 13.449], [-5.067, 1.54, 13.902], [-0.2, 3.219, 14.538], [-0.17, -0.027, 14.651], [-7.144, 3.428, 14.73], [-2.341, 1.745, 14.689], [-2.3, 5.088, 14.742], [-7.216, 0.018, 14.792], [-4.952, -1.565, 14.772], [-4.385, -0.012, 15.243], [-9.149, -1.564, 15.407], [-4.308, 3.653, 15.486], [-9.148, 1.903, 15.509], [-3.268, 0.124, 16.733], [-8.062, -1.593, 16.814], [-8.041, 1.758, 16.818], [-3.235, 3.441, 16.821], [-5.386, 1.758, 17.056], [-0.606, 3.412, 17.138], [-0.636, 0.104, 17.175], [-5.44, -1.543, 17.204], [-2.708, 1.77, 17.509], [-7.493, 0.103, 17.531], [-2.683, 5.102, 17.543], [-7.491, 3.426, 17.553], [-6.375, 0.128, 19.069], [-1.579, 1.766, 19.062], [-6.378, 3.415, 19.066], [-1.569, 5.111, 19.061], [-3.696, 3.433, 19.435], [-8.509, 1.766, 19.452], [-3.7, 0.112, 19.444], [-8.497, -1.556, 19.451], [-5.806, -1.558, 19.851], [-1.003, 0.111, 19.838], [-5.811, 1.774, 19.815], [-1.006, 3.443, 19.823], [-4.668, -1.555, 21.36], [-9.482, -3.222, 21.354], [-4.684, 1.768, 21.354], [-9.482, 0.106, 21.35], [-1.988, 1.778, 21.734], [-6.79, 0.104, 21.743], [-1.98, 5.107, 21.739], [-6.786, 3.438, 21.752], [-4.114, 3.444, 22.135], [-8.909, 1.779, 22.122], [-4.114, 0.112, 22.122], [-8.926, -1.558, 22.131]]}}], "notes_on_the_results": {"notes": ["at electron barriers under 0.11 eV the Fermi level is inside r²SCAN's own conduction band, whose electrons may hold the barrier up", "the search could add or remove atoms at the chemical potentials given, as if from a reservoir, and the interface energy includes what that gained; had the two crystals been their only source, with pure elements left over, the same cells would give 1.34 J/m², or less if those elements reacted in turn"]}, "run_times": ["structure search with the learned potential PET-MAD, 4 runs (88 to 202 atoms): 439 to 812 s each on 16 vCPUs (AMD EPYC, Intel Xeon).", "r²SCAN relaxation in our DFT code, 4 runs (88 to 202 atoms): 66 to 146 s each on 16 vCPUs (AMD EPYC).", "r²SCAN single point in our DFT code (88 atoms): 388 s on 16 vCPUs (Intel Xeon).", "r²SCAN single point in our DFT code, 3 runs (119 to 202 atoms): 59 to 437 s each on 16 vCPUs (AMD EPYC, Intel Xeon)."]}